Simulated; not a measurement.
{"formula": "Al9CrO12(BO3)2", "space_group": "P1", "property": "magnetic ground state among collinear orders", "method": {"name": "r²SCAN+U (U = 1 eV on Cr)", "program": "dft", "known_error": "On oxides and halides with a U in our tests, it told rightly whether a magnet has a net moment or is an antiferromagnet in 158 of 184, missed measured ordered moments by 0.3 μB on average, and gave an order to 10 of 11 that really have none. Its competing phases and elements may have used one too. Put on one zero, their energies agreed within 0.13 meV per atom in nine of ten, but about one magnetic run in fifty ended in another state."}, "notes": ["The moments are spins alone, and a site's is that within a sphere whose radius is about 0.4 of its atom's shortest bond.", "In our tests on oxides, the gap in r²SCAN with a U missed measured ones by 0.5 eV on average, and was about as often too wide as too narrow."], "caution": "Some of these results are doubtful; see the notes after them.", "values": {"magnetic_order": "ferromagnetic", "kind_of_order_is_decided_in_this_method": false, "net_moment_μB_per_formula_unit": 3.0, "magnetisation_T": 0.11, "site_moments_μB": {"Cr": 2.4}, "list_of_orders": [{"order": "spins opposed in all of the Cr–Cr pairs at 5.72 Å, all at 7.71 Å and none at 8.05 Å", "energy_meV_per_magnetic_atom": -0.5}, {"order": "spins opposed in all of the Cr–Cr pairs at 5.72 Å, all at 7.71 Å and all at 8.05 Å", "energy_meV_per_magnetic_atom": -0.5}, {"order": "spins opposed in all of the Cr–Cr pairs at 5.72 Å, none at 7.71 Å and none at 8.05 Å", "energy_meV_per_magnetic_atom": -0.4}, {"order": "spins opposed in all of the Cr–Cr pairs at 5.72 Å, none at 7.71 Å and all at 8.05 Å", "energy_meV_per_magnetic_atom": -0.4}, {"order": "parallel spins", "energy_meV_per_magnetic_atom": 0}]}, "structure": {"cell": {"a": 5.722, "b": 7.715, "c": 8.049, "alpha": 90.11, "beta": 110.69, "gamma": 90.12}, "sites": [["Al", "1a", 0, 0, 0], ["Al", "1a", 0.0391, 0.3507, 0.0849], ["Al", "1a", 0.1074, 0.1831, 0.7199], ["Al", "1a", 0.1812, -0.0037, 0.3721], ["Al", "1a", 0.2913, 0.5009, 0.6008], ["Al", "1a", 0.3728, 0.6835, 0.2575], ["Al", "1a", 0.4436, 0.8495, 0.8956], ["Al", "1a", 0.4829, 0.5019, 0.9784], ["Al", "1a", 0.8755, 0.6831, 0.2549], ["Cr", "1a", 0.6043, 0.185, 0.7192], ["B", "1a", 0.7256, 0.9594, 0.4553], ["B", "1a", 0.7537, 0.4642, 0.518], ["O", "1a", 0.0746, 0.8169, 0.1517], ["O", "1a", 0.093, 0.1468, 0.1933], ["O", "1a", 0.1915, 0.9834, 0.8703], ["O", "1a", 0.192, 0.6108, 0.3965], ["O", "1a", 0.2718, 0.1091, 0.5745], ["O", "1a", 0.293, 0.4842, 0.1098], ["O", "1a", 0.3846, 0.6472, 0.7839], ["O", "1a", 0.3991, 0.3193, 0.8266], ["O", "1a", 0.4828, 0.8976, 0.3929], ["O", "1a", 0.5483, 0.7455, 0.1052], ["O", "1a", 0.5729, 0.404, 0.5813], ["O", "1a", 0.6797, 0.9769, 0.8738], ["O", "1a", 0.6931, 0.591, 0.3936], ["O", "1a", 0.7946, 0.0866, 0.5797], ["O", "1a", 0.8058, 0.4834, 0.1051], ["O", "1a", 0.8991, 0.8954, 0.3879], ["O", "1a", 0.9439, 0.2473, 0.8753], ["O", "1a", 0.9935, 0.3991, 0.5836]], "relaxed_in": "r²SCAN+U (U = 1 eV on Cr)", "starting_structure": "a calculated one from the Materials Project"}, "ground_state": {"method": "r²SCAN+U", "program": "dft", "energy_above_hull_meV_per_atom": 7}, "notes_on_the_results": {"notes": ["By their coarse meshes of k-points, the list's energies can be several meV off.", "The lowest orders that were compared lie within 1 meV per magnetic atom of each other, so in this method the crystal would order only below about 10 K, if at all, unless other pairs of spins couple more strongly.", "The magnetic order is undecided, since the lowest states are too close to rank with confidence. One of them has opposed spins and no net moment, and the values are for another.", "No state is clearly lower than this one, of those found from nine collinear starts. The list's distances and energies, per Cr, are from rougher runs with fewer k-points, on the structure relaxed from parallel spins. With the full k-points, and relaxed only where that promised a gain, the best other state lies 0.5 meV per Cr lower. That is so slight that parallel spins are shown by convention. The gap depends on the order: in r²SCAN+U and on the same k-points, another state, with opposed spins and no net moment, has a gap that is 0.10 eV wider. The list leaves out further states, from 0.0 up."]}}